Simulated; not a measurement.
{"formula": "Rh2P", "space_group": "Fm-3m", "property": "surface energy and work function", "of": {"face": "(1 0 0)", "termination": "half a plane of P, with 2 Rh at 1.38 Å beneath it as cut"}, "method": {"name": "r²SCAN on a slab", "program": "dft", "known_error": "In our r²SCAN tests, work functions were 0.2 eV too low on average and up to 0.7 (37 faces of 16 crystals), and five elements' mean surface energies within 21% of measurement; compounds' are untested."}, "notes": ["The surface stress is rough: in our test on one face of a metal, it went from 0.8 to 1.9 N/m with the mesh and the thickness.", "The cut leaves half of one plane on each side, and a face that ends in a whole plane can have very different values.", "The cut breaks 26.4 Rh–P (2.38 Å) and 13.2 Rh–Rh (2.75 Å) bonds per nm², for the two new faces together.", "The slab is bare and stoichiometric. A learned potential (PET-OMat) chose its cut and starting positions, from which r²SCAN relaxed it. A reconstruction may have been missed, and no other thickness was tried."], "structure": {"cell": {"a": 5.507}, "sites": [["Rh", "8c", 0.25, 0.25, 0.25], ["P", "4a", 0, 0, 0]], "relaxed_in": "r²SCAN", "starting_structure": "a measured one from the Crystallography Open Database", "slab": {"atoms": 36, "thickness_A": 16.5, "surface_cell": {"a": 5.51, "b": 5.51, "gamma": 90.0}}}, "values": {"surface_energy_J_per_m2": 2.0, "work_function_eV": 4.94, "tensile_surface_stress_averaged_over_directions_N_per_m": 0.4, "outer_atoms_move_out_from_slab_middle_A": {"P": -0.35}}, "ground_state": {"method": "r²SCAN", "program": "dft", "energy_above_hull_meV_per_atom": 0, "magnetic_order": "none"}, "notes_on_the_results": {"notes": ["Another cut of this face gives 2.14 J/m², as the mean of its two sides."]}, "run_times": {"this_property": ["The learned potential PET-OMat, first guess at the structure, which DFT may not use (3 atoms): 7 s on 4 vCPUs (Intel Xeon).", "The learned potential PET-OMat, screening and relaxations of candidate slabs, 3 runs (at most 112 atoms): from 28 s (1 face) to 54 s (7 faces) on 16 vCPUs (AMD EPYC), summing to 1.9 min.", "r²SCAN relaxation in a fixed cell, 4 runs (cell with vacuum): from 11 s (15 atoms, 100 k-points, 5 steps) to 34 s (24 atoms, 70 k-points, 5 steps) on 16 vCPUs (AMD EPYC), summing to 95 s.", "r²SCAN single point, 4 runs: from 23 s (3 atoms, 4,116 k-points) to 49 s (6 atoms, 2,400 k-points) on 4 vCPUs (AMD EPYC), summing to 2.4 min.", "r²SCAN single point, 3 runs (cell with vacuum): from 22 s (24 atoms, 140 k-points) to 33 s (36 atoms, 100 k-points) on 16 vCPUs (AMD EPYC), summing to 83 s.", "Together these used 87 vCPU-minutes.", "These runs were for 4 cuts of its faces together."]}}